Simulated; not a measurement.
{"formula": "MgNiIr", "space_group": "Imma", "property": "surface energy and work function", "of": {"face": "(0 0 1)", "termination": "half a plane of Ni, with Mg at 0.88 Å beneath it as cut"}, "method": {"name": "r²SCAN on a slab", "program": "dft", "known_error": "In our r²SCAN tests on four faces of Fe and Ni, work functions were 0.25 to 1.0 eV too low, and Fe's mean surface energy matched measurement; other magnets' are untested."}, "notes": ["The slab was started in the crystal's magnetic order, and no other was tried at the face.", "The surface stress is rough: in our test on one face of a metal, it went from 0.8 to 1.9 N/m with the mesh and the thickness.", "The cut leaves half of one plane on each side, and a face that ends in a whole plane can have very different values.", "The cut breaks 24.5 Mg–Ni (2.92 to 2.96 Å), 16.3 Mg–Ir (2.94 Å), 16.3 Ni–Ir (2.49 Å) and 8.2 Mg–Mg (2.97 Å) bonds per nm², for the two new faces together.", "The slab is bare and stoichiometric. A learned potential (PET-OMat) chose its cut and starting positions, from which r²SCAN relaxed it. A reconstruction may have been missed, and no other thickness was tried.", "The values leave out spin–orbit coupling."], "caution": "The crystal's structure or ground state is in some doubt; see the notes after the results.", "structure": {"cell": {"a": 4.794, "b": 5.112, "c": 7.076}, "sites": [["Mg", "4e", 0, 0.25, 0.6261], ["Ni", "4c", 0.25, 0.25, 0.25], ["Ir", "4a", 0, 0, 0]], "relaxed_in": "r²SCAN", "starting_structure": "a calculated one from the Alexandria database", "slab": {"atoms": 36, "thickness_A": 10.6, "surface_cell": {"a": 4.79, "b": 10.22, "gamma": 90.0}}}, "values": {"surface_energy_J_per_m2": 1.8, "work_function_eV": 4.14, "tensile_surface_stress_averaged_over_directions_N_per_m": 2.0, "outer_atoms_move_out_from_slab_middle_A": {"Ni": -0.12}}, "ground_state": {"method": "r²SCAN", "program": "dft", "energy_above_hull_meV_per_atom": 15, "magnetic_order": "ferromagnetic", "kind_of_order_is_decided_in_this_method": false}, "notes_on_the_results": {"notes": ["Another cut of this face gives 1.82 J/m², as the mean of its two sides.", "The remaining notes are on the crystal's structure and ground state.", "The magnetic order is undecided, since the lowest states are too close to rank with confidence. DFT often gives a metal weak moments that the real one lacks, so this one's may not be real."]}, "run_times": {"this_property": ["The learned potential PET-OMat, first guess at the structure, which DFT may not use (6 atoms): 10 s on 4 vCPUs (AMD EPYC).", "The learned potential PET-OMat, screening and relaxations of candidate slabs, 3 runs (at most 96 atoms): from 40 s (1 face) to 4.4 min (12 faces) on 16 vCPUs (AMD EPYC), summing to 5.8 min.", "r²SCAN relaxation in a fixed cell, 6 runs (spin-polarised, cell with vacuum): from 52 s (18 atoms, 64 k-points, 4 steps) to 16 min (36 atoms, 40 k-points, 5 steps) on 16 vCPUs, summing to 27 min.", "r²SCAN single point, 14 runs (spin-polarised): from 55 s (6 atoms, 2,508 k-points) to 6.0 min (36 atoms, 84 k-points, cell with vacuum) on 16 vCPUs, summing to 28 min.", "r²SCAN single point, 4 runs (spin-polarised): from 86 s (6 atoms, 2,057 k-points) to 6.3 min (12 atoms, 1,309 k-points) on 4 vCPUs, summing to 14 min.", "Together these used 17 vCPU-hours.", "These runs were for 6 cuts of its faces together."]}}